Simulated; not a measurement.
{"formula": "Ce5NpN6", "space_group": "C2/m", "property": "band gap", "method": {"name": "HSE06, without phonons or spin–orbit coupling", "program": "dft", "known_error": "In our tests HSE06 left no gap in two magnets that are measured to have one of about 1 eV or more."}, "notes": ["The calculation keeps the crystal's symmetry, so it could miss a gap that needs orbitals or charges to order, or atoms to pair.", "The remaining notes are on the crystal's structure and ground state.", "r²SCAN leaves the 4f electron of trivalent Ce at the Fermi level, which can make an insulator a metal. A partly filled 4f shell has several states in r²SCAN, and a calculation can end in one that is up to 0.1 eV per atom above the lowest.", "A partly filled 5f shell has several states in r²SCAN, and a calculation can end in one that is up to 0.1 eV per atom above the lowest, with another gap and another ranking of the magnetic orders. In our tests, r²SCAN's volumes for metals with moments on uranium, plutonium or americium ran from 6% too small to 15% too large.", "The ground state's moments on neptunium are the spins alone, without the orbital moments that spin–orbit coupling brings. The real moments on neptunium, and their order, may be quite different, and in many such metals they vanish.", "DFT can miss strong correlation in the 5f bands of neptunium, so the real states at the Fermi level may be quite different.", "r²SCAN can give a metal moments that are too large, or that the real one lacks, and can choose the wrong order."], "caution": "The crystal's structure or ground state is in some doubt; see the notes after the results.", "values": {"band_gap_eV": 0.0}, "structure": {"cell": {"a": 6.193, "b": 10.724, "c": 6.191, "beta": 109.46}, "sites": [["Ce", "2a", 0, 0, 0], ["Ce", "4g", 0, 0.3329, 0], ["Ce", "4h", 0, 0.1665, 0.5], ["Np", "2d", 0, 0.5, 0.5], ["N", "4i", 0.2586, 0, 0.7452], ["N", "8j", 0.2423, 0.3385, 0.743]], "relaxed_in": "r²SCAN", "starting_structure": "a calculated one from the Alexandria database"}, "ground_state": {"method": "r²SCAN", "program": "dft", "energy_above_hull_meV_per_atom": 0, "band_gap_eV": 0.0, "band_gap_with_spin_orbit_eV": 0.0, "magnetic_order": "ferromagnetic", "kind_of_order_is_decided_in_this_method": false}, "notes_on_the_results": {"notes": ["Neither spin has a gap at the Fermi level in HSE06.", "The remaining notes are on the crystal's structure and ground state.", "The magnetic order is undecided, since the lowest states are too close to rank with confidence."]}, "run_times": {"this_property": ["HSE06 single point with band energies, 3 runs (12 atoms, 100 k-points, bands at 12 k-points, spin-polarised): 12 to 35 min each on 16 vCPUs (Intel Xeon), summing to 74 min.", "PBEsol+U single point, 3 runs (12 atoms, 18 k-points, spin-polarised): 33 to 47 s each on 4 vCPUs (Intel Xeon), summing to 2.0 min.", "PBEsol+U search for the lowest filling of the orbitals (12 atoms, 18 k-points, spin-polarised, light settings): 2.5 min on 4 vCPUs (Intel Xeon).", "Together these used 20 vCPU-hours."]}}